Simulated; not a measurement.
{"formula": "CuAl", "space_group": "P-6m2", "property": "electric field gradients and quadrupole couplings", "method": {"name": "r²SCAN", "program": "dft", "known_error": "In our tests on 74 crystals, 83 quadrupole couplings of various elements lay typically 10% from the measured ones, and within 25% four times in five, though small ones can be far off."}, "notes": ["The gradients are for atoms at rest. Vzz is the tensor's principal value of largest size. A coupling is the size of eQVzz/h, for the isotope's tabulated quadrupole moment Q (Stone, IAEA, INDC(NDS)-0833, 2021)."], "caution": "Some of these results are doubtful; see the notes after them.", "values": {"sites": {"Cu": {"Vzz_1e21_V_per_m2": 0.61, "asymmetry": 0.0, "Vzz_axis": "along c", "isotope": "63Cu", "quadrupole_coupling_size_MHz": 3.23, "highest_NQR_line_MHz": 1.62}, "Al": {"Vzz_1e21_V_per_m2": -1.15, "asymmetry": 0.0, "isotope": "27Al", "quadrupole_coupling_size_MHz": 4.09, "highest_NQR_line_MHz": 1.23}}}, "structure": {"cell": {"a": 2.754, "c": 4.041}, "sites": [["Cu", "1a", 0, 0, 0], ["Al", "1d", "1/3", "2/3", 0.5]], "relaxed_in": "r²SCAN", "starting_structure": "a calculated one from the Alexandria database"}, "ground_state": {"method": "r²SCAN", "program": "dft", "energy_above_hull_meV_per_atom": 101, "magnetic_order": "none"}, "notes_on_the_results": {"notes": ["By Löwdin's projections, Cu's d orbitals hold 9.73 electrons, and dxy + dx²−y² − (dxz + dyz)/2 − dz² is +0.05, with z along the axis of Vzz. These counts move charge from anions to cations, so they compare only between sites with like neighbours, and to about 0.03 electron. A positive imbalance makes Vzz more positive, but uneven p orbitals, which aren't counted, often outweigh it.", "At Al, a coarser mesh of k-points may change the gradient by up to a quarter, or by 0.04 × 10²¹ V/m² where it is small.", "The remaining notes are on the crystal's structure and ground state.", "The crystal lies 101 meV per atom above another structure of this formula, a measured one (COD 9017528) in space group C2/m."]}, "run_times": {"this_property": ["r²SCAN single point with electric field gradients, 2 runs (2 atoms): 7 s (18,000 k-points) and 18 s (44,800 k-points) on 4 vCPUs (AMD EPYC).", "r²SCAN single point (2 atoms, 9,792 k-points): 6 s on 4 vCPUs (AMD EPYC).", "Together these used 2.1 vCPU-minutes."]}}